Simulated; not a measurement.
{"formula": "LaCo4Zn8", "space_group": "I4/mmm", "property": "magnetic moments under pressure", "method": {"name": "r²SCAN, from cells of slightly less and more volume with the shape and atoms relaxed, at 0 K", "program": "dft", "known_error": "In our tests of r²SCAN on three strongly magnetic metals, the net moment's fall with pressure was within 12% of the measured one in two of them, but three times too small in YFe₂, and in 29 crystals whose d ln m/d ln V was 1 or more, another meta-GGA found no magnetic order in half, and typically differed by a factor of two in the rest."}, "notes": ["The remaining notes are on the crystal's structure and ground state.", "r²SCAN puts the magnetic metals Cr, Fe and Co too low in energy beside many of their compounds, so one that has been made can seem unstable, most of all where that element is among its competing phases.", "r²SCAN can give a metal moments that are too large, or that the real one lacks, and can choose the wrong order."], "caution": "The crystal's structure or ground state is in some doubt; see the notes after the results.", "structure": {"cell": {"a": 8.836, "c": 4.836}, "sites": [["La", "2a", 0, 0, 0], ["Co", "8f", 0.25, 0.25, 0.25], ["Zn", "8i", 0.351, 0, 0], ["Zn", "8j", 0.2613, 0.5, 0]], "relaxed_in": "r²SCAN", "starting_structure": "a calculated one from the Alexandria database"}, "values": {"log_moment_slope_with_log_volume": 0.85, "hydrostatic_bulk_modulus_GPa": 104}, "ground_state": {"method": "r²SCAN", "program": "dft", "energy_above_hull_meV_per_atom": 65, "magnetic_order": "antiferromagnetic", "kind_of_order_is_decided_in_this_method": false}, "notes_on_the_results": {"notes": ["With 2% less and more volume (steps of 0.02 in ln V), and the shape and atoms relaxed, in the same magnetic order, the pressure changes by +2.19 and −1.98 GPa, which is a bulk modulus of 104 GPa. Each 1% of volume changes a by 0.35% and c by 0.30%.", "The integral of the spin density's size, which is 0.59 μB per atom, changes by −1.75% when squeezed and by +1.65% when stretched, so d ln m/d ln V is 0.85.", "The remaining notes are on the crystal's structure and ground state.", "The magnetic order is undecided, since the lowest states are too close to rank with confidence.", "Against the structure on which the magnetic orders were first compared, the lowest one's relaxation shifts atoms by up to 0.06 Å."]}, "run_times": {"this_property": ["r²SCAN relaxation in a fixed cell, 5 runs (13 atoms, 500 k-points, spin-polarised): from 22 s (1 step) to 40 s (3 steps) on 16 vCPUs (AMD EPYC), summing to 2.5 min."]}}